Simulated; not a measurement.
{"fragment": "SiH3SiH2", "formula": "Si2H5", "covered_by": "CH3O*, 12 in the cell, or 7.8 a nm²", "face": "NbSi₂(10-12)", "about": "Part of a network of reactions for the thermal atomic layer deposition of NbSi2 on itself. The slab was cut from the crystal at rev-vdW-DF2's lattice (a = 4.810, c = 6.607 Å), and is 7.6 Å thick, with its lowest 52% of atoms held and Si outermost. In rev-vdW-DF2 it had the lowest surface energy, by only 1 to 3%, of 24 endings of 6 low-index faces that aren't polar, each in its smallest cell, at chemical potentials midway between those of the film's equilibria with its two neighbouring solids. In rev-vdW-DF2's tests of this slab with Cl, CO and an adatom, a finer k-mesh than the energies' moved an energy of adsorption by up to 0.006 eV (0.5%), a wider cell (where the site was the same) by 0.01 eV (1.0%), and more held layers by 0.03 eV (2.5%), where the percentages are of those energies' mean size.", "method": "Plane-wave PAW DFT in our DFT code. rev-vdW-DF2 made the structures and vibrations, from starts that learned potentials proposed, and r²SCAN+rVV10, optB88-vdW and RPBE are single points on those structures. optB88-vdW is close kin to rev-vdW-DF2, so their agreement shows little. RPBE has no dispersion, so it binds large fragments too weakly, to the slab and to each other. A star marks what is adsorbed. Energies are electronic, with no zero-point energy unless they say so. PET-MAD ran with D3 dispersion. The slab is Nb27Si60, with its lowest 45 atoms held, in a cell of 1.53 nm² by 25 Å, with a dipole correction. Its k-mesh is 2×2 shifted for structures and 3×3 shifted for energies, which are extrapolated from a Gaussian smearing of 0.2 eV. Each energy had a search for lower electronic states. rev-vdW-DF2's also tested for a magnet, and the other methods have spin only where it found one. In a bond or a structure the slab's atoms are marked (s) and the layer's (l), and z is from the slab's highest atom under the layer alone. Atoms count as bonded within 1.22 times the sum of their covalent radii plus 0.1 Å, and hollows of different stacking aren't told apart. Wavenumbers are with the slab held still, so by the reduced mass the stretch of a bond to one of its atoms is too low, by up to about half where that atom is much the lighter. The layer is held still too, so the stretch of a heavy atom's bond to one of its light atoms can be several times too low. The layer's copies are spectators, and whatever the equation names is added to them. Every structure has that same count, which stay whole on the slab but are arranged anew, and its energy is taken against the layer alone, as its own search arranged it, which needn't be the lowest way. What is added can squeeze the spectators into the rest of a small cell, which can cost more than on a wide face at this coverage. Only a metal atom that is added, bare or in a complex, may bond to spectators, and not if one of its ligands is their like. Any other bond to one counts as another species, and so as another step. Whether such a layer would form, or last at a process's temperature, isn't tested here.", "the_layer_alone_in_rev-vdW-DF2": {"copies_by_their_bonds": {"O to 1 Nb and 1 Si": 9, "O to 1 Si": 3}, "it_rebuilds_the_face": "It moves atoms of the slab by up to about 1.1 Å."}, "known_errors": ["Against 9 binding energies of H, O and small molecules on Ru, Rh and Ir, derived from measurements, the mean absolute error was 0.33 eV (29% of the mean size) in rev-vdW-DF2, 0.49 (43%) in r²SCAN+rVV10, 0.33 (29%) in optB88-vdW and 0.29 (25%) in RPBE. In rev-vdW-DF2, all of them were too strong. RPBE's error is mostly that of NH₃ and two alkanes, which it binds too weakly or not at all. In rev-vdW-DF2, 7 differences between them of over 0.2 eV (0.61 on average) were 25% off, and 100% had the right sign. So rev-vdW-DF2 missed our pass mark (0.2 eV and 25%, with differences under 50% off and 85% right in sign). Trends between faces are barely tested. No measured case had a halogen, a precursor or a large ligand, or was on Mo or a compound.", "That check is of clean faces. Among spectators only two values were checked, water's binding among O on Ru and CO's barrier to burning among O on Rh (with 0.44 of a layer, against the measured 0.5), and the mean absolute error was 0.18 eV (20% of the mean size) in rev-vdW-DF2, 0.33 (37%) in r²SCAN+rVV10, 0.18 (21%) in optB88-vdW and 0.27 (30%) in RPBE. These are too few for a pass.", "A lower arrangement may exist. A fragment that is no step's reactant has seldom had such a start.", "Of 161 random states and tops on covered faces, a search twice as long from another seed found one lower by over 0.1 eV for 29 (18%), by 1.12 eV at most, and only a higher one for 25. It found one for 1 of the 2 that had none.", "In 14 random cases with no spin in the narrower cells, VASP's r²SCAN+rVV10 gave the saddles' heights over their two ends within 0.008 eV of this program's on average (1.0% of their mean size), and 0.04 eV at worst."], "search": "The learned potential PET-MAD relaxed 118 starts, and then 96 changes to the lowest. One more had DFT's state on the clean face, held while the spectators settled. Some were set aside, as it broke up (19 starts); one of the slab's atoms left its site (4 starts); a spectator rose out of contact with the slab (2 starts); it bonded to a spectator (1 start). Another learned potential relaxed the lowest again. DFT relaxed 6 of the proposed structures.", "reaction": "2 SiH4(g) → SiH3SiH2* + 1.5 H2(g)", "its_energy_eV": {"covered": {"rev-vdW-DF2": 0.67, "r²SCAN+rVV10": 0.71, "optB88-vdW": 0.61, "RPBE": 1.95, "range": "1.34 eV, 136% of their mean size (0.10 eV without RPBE)", "signs": "agree"}, "clean": {"rev-vdW-DF2": -1.43, "r²SCAN+rVV10": -1.53, "optB88-vdW": -1.04, "RPBE": -0.49}}, "rise_from_the_clean_face_eV": {"rev-vdW-DF2": 2.1, "r²SCAN+rVV10": 2.24, "optB88-vdW": 1.65, "RPBE": 2.44, "range": "0.79 eV, 37% of their mean size (0.59 eV without RPBE)", "signs": "agree"}, "in_rev-vdW-DF2": {"bonded": "Si to 1 Nb and 1 Si", "bonded_on_the_clean_face": "Si to 1 Nb and 2 Si; H to 1 Nb (×3); Si to 2 Nb and 2 Si", "bonds_to_the_slab_Å": {"Si1–Nb(s)": [2.7], "Si1–Si(s)": [2.83]}, "own_bonds_Å": {"Si1–H2": 1.51, "Si1–H3": 1.51, "Si1–Si4": 2.38, "Si4–H5": 1.5, "Si4–H6": 1.51, "Si4–H7": 1.5}, "bader_charge_e": -0.42, "bader_charges_e": {"Si1": 1.09, "H2": -0.63, "H3": -0.64, "Si4": 1.75, "H5": -0.67, "H6": -0.67, "H7": -0.65}, "work_function_eV": {"the_layer_alone": 2.75, "with_it": 3.35}, "wavenumbers_cm-1": "86 111 127 158 200 222 395 401 490 507 690 742 866 912 921 937 2030 2065 2076 2094 2122", "to_the_nearest_spectators_Å": ["H3–H(l) 1.86", "H2–H(l) 2.05", "H3–H(l) 2.22"], "structure_Å": "Si1 0.00 0.00 0.88; H2 -0.82 1.27 0.95; H3 1.23 0.48 1.63; Si4 -0.59 -0.75 3.06; H5 -1.69 -1.72 3.40; H6 0.63 -1.35 3.71; H7 -0.88 0.49 3.84; Nb(s) 0.42 -0.80 -1.66; Si(s) 1.31 1.77 -0.90; H(l) 2.00 2.05 2.23; H(l) -1.37 2.59 2.41; H(l) 2.62 -1.09 2.34"}, "doubts": ["Some of these results are doubtful; see the notes after them."], "notes_on_the_results": {"doubts": ["SiH3SiH2*, with the layer, moves an atom of the slab by about 1.11 Å, so it doesn't simply lie on the face as that was cut.", "In rev-vdW-DF2 1 of 6 starts of SiH3SiH2* didn't stay as they were. The lowest of those became SiH2SiH2* + H*, 1.10 eV above the given state, which may be short-lived.", "In rev-vdW-DF2 1 of 6 starts of SiH3SiH2* on the clean face didn't stay as they were. The lowest of those became SiH2SiH2* + H*, 0.20 eV above the given state, which may be short-lived."]}, "run_times": ["a search for a fragment's layers with the learned potential PET-MAD (197 atoms): 9,747 s on 16 vCPUs (AMD EPYC).", "anneals by molecular dynamics, and relaxations with a learned potential, and not DFT (147 atoms): 68 s on one shared H100.", "relaxations with a learned potential, and not DFT, 2 runs (147 to 154 atoms): 2 s each on one shared H100.", "rev-vdW-DF2 relaxation of a slab in our DFT code, 10 runs (147 to 154 atoms): 154 to 622 s each on 16 vCPUs (AMD EPYC, Intel Xeon).", "rev-vdW-DF2 single point on a slab in our DFT code, with a search for lower electronic states, 4 runs (147 to 154 atoms): 52 to 1,069 s each on 16 vCPUs (AMD EPYC, Intel Xeon).", "a search for a fragment's poses with the learned potential PET-MAD (94 atoms): 173 s on 16 vCPUs (AMD EPYC).", "a search for a fragment's poses among spectators with the learned potential PET-MAD (154 atoms): 2,985 s on 16 vCPUs (Intel Xeon).", "a search for spectators' places around a held fragment with the learned potential PET-MAD (154 atoms): 689 s on 16 vCPUs (AMD EPYC).", "r²SCAN+rVV10 single point on a slab in our DFT code, with a search for lower electronic states, 2 runs (147 to 154 atoms): 144 to 360 s each on 16 vCPUs (AMD EPYC).", "optB88-vdW single point on a slab in our DFT code, with a search for lower electronic states, 2 runs (147 to 154 atoms): 82 to 86 s each on 16 vCPUs (AMD EPYC, Intel Xeon).", "RPBE single point on a slab in our DFT code, with a search for lower electronic states, 2 runs (147 to 154 atoms): 70 to 201 s each on 16 vCPUs (AMD EPYC, Intel Xeon).", "rev-vdW-DF2 force constants of an adsorbate by finite differences in our DFT code, 2 runs (154 atoms): 315 to 515 s each on 16 vCPUs (AMD EPYC, Intel Xeon)."]}